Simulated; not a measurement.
{"formula": "Ba(OH)I", "space_group": "Pnma", "property": "point defect", "of": {"defect": "I vacancy"}, "method": {"name": "HSE06 supercell at one k-point, with the atoms held where r²SCAN+rVV10 left them after a search in PBEsol, and corrected for its size", "program": "VASP 6.6.1, with our DFT code for the band gap and the permittivities, and pydefect 0.10.1 for the correction", "known_error": "Seven anion vacancies' levels were 0.5 eV from measured ones on average."}, "notes": ["Charges from +1 to −3 were calculated, in a supercell of 64 atoms whose images lie 12.0 Å apart. There, at one mean-value k-point, away from Γ, VASP relaxed ten defect structures with PBEsol, and then, with r²SCAN+rVV10, the best at each charge that the defect held. A relaxation stops, often at its first step in the second functional, once it is predicted to gain under 4 meV more in the first or 8 meV in the second, and that gain is counted. One that runs out of steps may have up to 50 meV left. The size correction (after Kumagai and Oba) uses a static permittivity of 7.2 to 9.9 by axis.", "The remaining notes are on the crystal's structure and ground state.", "The gap in r²SCAN+rVV10 is typically 20 to 30% too narrow, by our tests.", "With spin–orbit coupling a gap in r²SCAN+rVV10 is usually too narrow, so it needn't be nearer the real one than the gap without."], "caution": "Some of these results are doubtful; see the notes after them.", "values": {"host_band_gap_eV": 5.27, "stable_charges": [1, 0, -1], "transition_levels": [{"charges": "+1/0", "above_valence_band_eV": 4.03, "below_conduction_band_eV": 1.25}, {"charges": "0/-1", "above_valence_band_eV": 4.84, "below_conduction_band_eV": 0.43}]}, "structure": {"cell": {"a": 7.981, "b": 4.481, "c": 11.002}, "sites": [["Ba", "4c", 0.1884, 0.25, 0.0813], ["O", "4c", 0.3676, 0.25, 0.4646], ["H", "4c", 0.285, 0.25, 0.4005], ["I", "4c", 0.4695, 0.25, 0.8195]], "relaxed_in": "r²SCAN+rVV10", "starting_structure": "a calculated one from the Materials Project"}, "ground_state": {"method": "r²SCAN+rVV10", "program": "our DFT code", "energy_above_hull_meV_per_atom": 0, "magnetic_order": "none"}, "notes_on_the_results": {"notes": ["VASP then ran HSE06 on four of the defect's structures and on the perfect cell, with the atoms held. Those are the states that were stable in r²SCAN or might become so, and the hybrid hasn't tested any other charge. The valence-band top is the perfect cell's highest level, moved by r²SCAN's step from its k-point to the true top, and the gap of 5.3 eV is HSE06's by our DFT code. These values leave out spin–orbit coupling, which narrows the ground state's gap by 0.28 eV.", "As the Fermi level rises through the gap, the defect's charge goes from +1 to 0, then −1. (+1/0) lies 4.03 eV above the valence-band top and 1.25 eV below the conduction-band bottom. (0/−1) lies 4.84 eV above the valence-band top and 0.43 eV below the conduction-band bottom.", "Counting from the valence-band top, the study from r²SCAN+rVV10's energies, in the same gap, has (+1/0) at 3.84 eV; (0/−1) at 4.80 eV.", "At a charge of +1, its 4 nearest H (at first 3.15 to 3.84 Å away) move about 0.05 Å outwards, and its 5 nearest Ba (at first 3.65 to 3.70 Å away) move about 0.15 Å outwards. At a charge of 0, with one unpaired electron and 56% of the atoms' spin on five Ba, its 4 nearest H (at first 3.15 to 3.84 Å away) move by under 0.05 Å on average, and its 5 nearest Ba (at first 3.65 to 3.70 Å away) move about 0.05 Å inwards. At a charge of −1, its 4 nearest H (at first 3.15 to 3.84 Å away) move about 0.1 Å inwards, and its 5 nearest Ba (at first 3.65 to 3.70 Å away) move about 0.15 Å inwards.", "HSE06 often makes so wide a gap too narrow, by a few tenths of an eV or, in the widest, by over 2 eV, so levels may lie further from one edge or both than is given, and one just inside the true gap may be missed."]}, "run_times": {"this_property": ["Our DFT code, r²SCAN single point, 2 runs (16 atoms): 10 s (30 k-points) and 23 s (108 k-points) on 4 vCPUs (AMD EPYC).", "Our DFT code, r²SCAN single point with band energies (16 atoms, 30 k-points, bands at 66 k-points): 23 s on 16 vCPUs (Intel Xeon).", "Our DFT code, r²SCAN single point with band energies, 2 runs (16 atoms, 30 k-points): 13 s (bands at 6 k-points) and 14 s (bands at 9 k-points) on 4 vCPUs (AMD EPYC).", "Our DFT code, HSE06 single point with band energies (16 atoms, 20 k-points, bands at 2 k-points): 66 s on 16 vCPUs (AMD EPYC).", "Our DFT code, r²SCAN single point with band energies (16 atoms, 72 k-points, bands at 4 k-points): 18 s on 4 vCPUs (Intel Xeon).", "Our DFT code, r²SCAN DFPT Γ-point phonons, permittivity and Born charges with their ground state (16 atoms, 30 k-points, further k-points of its own for the field's response): 44 s on 16 vCPUs (AMD EPYC).", "pydefect, finite-size charge corrections, 13 runs: 2 to 4 s each on 4 vCPUs (AMD EPYC), summing to 39 s.", "Its runs, timed or not, include those on the perfect crystal, and the semilocal search for the defect's structures."]}}